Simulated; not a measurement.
{"formula": "K3Ca2VF9", "space_group": "P-3m1", "property": "refractive index and optical absorption", "method": {"name": "r²SCAN+U by independent particles, moved to HSE06's gap, without excitons, local fields, phonons or spin–orbit coupling", "program": "dft", "known_error": "We have no test on magnets, and in our tests on 54 other crystals with direct gaps over 1.2 eV, it missed the refractive index measured below the gap by 3% on average."}, "notes": ["In a magnet one shift for all transitions is crude, and those within an ion's own shell, which colour many such crystals, are missing.", "The onsets share the error of HSE06's gap. In our tests on 44 magnetic insulators of 3d metals, HSE06 missed the measured gap, mostly an edge of absorption, by 0.7 eV on average, and was usually too wide.", "The remaining notes are on the crystal's structure and ground state.", "In our tests on five chlorides and bromides, the gap in r²SCAN with a U was up to 1.5 eV too narrow. We have tested no fluoride, whose gap may be several eV too narrow.", "r²SCAN+U can choose the wrong magnetic order, or give one to a crystal that really has none."], "caution": "The crystal's structure or ground state is in some doubt; see the notes after the results.", "structure": {"cell": {"a": 6.101, "c": 7.487}, "sites": [["K", "1a", 0, 0, 0], ["K", "2d", "1/3", "2/3", 0.3389], ["Ca", "2d", "1/3", "2/3", 0.8253], ["V", "1b", 0, 0, 0.5], ["F", "3e", 0.5, 0, 0], ["F", "6i", 0.1612, 0.8388, 0.6576]], "relaxed_in": "r²SCAN+U (U = 1 eV on V)", "starting_structure": "a calculated one from the Alexandria database"}, "values": {"refractive_index_at_long_wavelengths": 1.44, "electronic_permittivity": 2.08, "refractive_index_at_589_nm": 1.45, "birefringence_at_long_wavelengths": 0.001, "birefringence_at_589_nm": 0.001, "abbe_number": 80, "onset_of_direct_absorption_at_1_per_μm_eV": 5.71, "onset_above_band_gap_eV": 2.81, "onset_of_direct_absorption_at_10_per_μm_eV": 9.31, "direct_absorption_at_589_nm_per_μm": 0, "efficiency_of_an_ideal_solar_cell_0.5_μm_thick_by_direct_absorption_percent": 0.0}, "ground_state": {"method": "r²SCAN+U", "program": "dft", "energy_above_hull_meV_per_atom": 23, "magnetic_order": "ferromagnetic", "kind_of_order_is_decided_in_this_method": false}, "notes_on_the_results": {"notes": ["Every transition is moved up by 0.85 eV, which makes the least direct gap 2.98 eV, as in HSE06. The band gap in HSE06 is 2.90 eV, and without phonons nothing is absorbed between the two.", "The transition across r²SCAN+U's least direct gap, at Γ, is forbidden or nearly so: its Kane energy 2|p|²/m is under 0.01 eV. No transition at that point up to 3.0 eV higher has a mean Kane energy of 1 eV.", "Direct absorption that is under 1 per μm, but can still matter in a thick piece, begins at the least direct gap of 2.98 eV.", "The polarisations' onsets lie close together: their spread, from where one reaches 1 per μm to where all do, is 0.02 eV.", "Up to 10 eV, the mean ε₂, smoothed by 0.1 eV, has a peak of 0.27 at 6.0 eV.", "Sunlight (AM1.5G) offers 2.4 mA/cm² above the band gap of 2.90 eV, of which a film 500 nm thick on a mirror, with no reflection at its front, absorbs 0.0 by direct transitions. With only the radiative loss of a perfect absorber with that gap, a film's efficiency would be 0.0%.", "The remaining notes are on the crystal's structure and ground state.", "The magnetic order is undecided, since the lowest states are too close to rank with confidence.", "The gap depends on the order: in r²SCAN+U and on the same k-points, another state, with opposed spins and no net moment, has a gap that is 0.05 eV wider."]}, "run_times": {"this_property": ["HSE06 single point with band energies (15 atoms, 36 k-points, bands at 3 k-points, spin-polarised): 61 s on 16 vCPUs (Intel Xeon).", "r²SCAN+U single point with independent-particle optics (15 atoms, 144 k-points, 128 bands, k·p interpolation between the k-points, spin-polarised): 2.1 min on 4 vCPUs (Intel Xeon).", "r²SCAN+U single point with independent-particle optics (15 atoms, 144 k-points, 1 k-point for the optics, 38 empty bands, spin-polarised): 75 s on 4 vCPUs (Intel Xeon).", "Together these used 30 vCPU-minutes."]}}